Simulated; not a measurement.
{"formula": "CaTaBO5", "space_group": "C2/c", "property": "relaxed structure and formation energy", "method": {"name": "r²SCAN", "program": "dft", "known_error": "On oxides and halides in our tests, it missed measured formation enthalpies by 0.07 eV per atom and volumes by 1% on average. Its competing phases and elements may have used any of our builds. Put on one zero, their energies agreed within 0.13 meV per atom in nine of ten, but about one magnetic run in fifty ended in another state."}, "notes": ["A learned potential took the relaxation's first steps, and DFT finished it. No distortion of lower symmetry was looked for, except any that an order of spins or orbitals brings, so the crystal may be unstable against one.", "The values with spin–orbit coupling rest on a further run, with no atom moved. All the others leave it out.", "The hull is built from a list of measured and predicted phases of these elements, in the same method. Most of those were relaxed by a learned potential and then loosely by DFT, which in a few left the potential's cell as it was.", "In our tests the cohesive energies of 22 transition metals missed by 0.4 eV per atom on average, and a compound carries its elements' errors in proportion.", "A label such as O1 counts that element's sites, in the structure's order.", "Our list of phases has no other structure of this formula, so none was compared.", "In a wide-gap oxide of Ti, V, Nb, Ta, Mo or W, the gap in r²SCAN is typically 0 to 15% below the measured edge of absorption, by our tests."], "structure": {"cell": {"a": 6.432, "b": 8.408, "c": 7.173, "beta": 114.37}, "sites": [["Ca", "4e", 0, 0.3428, 0.25], ["Ta", "4a", 0, 0, 0], ["B", "4e", 0, 0.6833, 0.25], ["O", "4e", 0, 0.0818, 0.25], ["O", "8f", 0.0958, 0.2146, 0.6321], ["O", "8f", 0.1786, 0.4246, 0.8969]], "relaxed_in": "r²SCAN", "before_relaxation": {"source": "a calculated one from the Alexandria database", "space_group": "C2/c", "cell": {"a": 6.509, "b": 8.471, "c": 7.264, "beta": 114.62}, "sites": [["Ca", "4e", 0, 0.342, 0.25], ["Ta", "4a", 0, 0, 0], ["B", "4e", 0, 0.6827, 0.25], ["O", "4e", 0, 0.0811, 0.25], ["O", "8f", 0.0937, 0.2151, 0.6315], ["O", "8f", 0.1789, 0.4254, 0.8948]]}}, "values": {"formation_energy_eV_per_atom": -3.045, "energy_above_hull_meV_per_atom": 89, "cohesive_energy_eV_per_atom": 6.85, "band_gap_eV": 3.82, "gap_is_direct": false, "least_direct_gap_eV": 3.87, "density_g_per_cm3": 5.86, "volume_Å3_per_atom": 11.04, "magnetic_order": "none", "formation_energy_with_spin_orbit_eV_per_atom": -3.044, "band_gap_with_spin_orbit_eV": 3.79, "least_direct_gap_with_spin_orbit_eV": 3.84, "dimensions_of_bonding": 3, "is_polar": false, "nearest_neighbours_Å": {"B–O": 1.5, "Ta–O": 1.92, "Ca–O": 2.19}, "neighbours": {"Ca": "7 O (5 at 2.19 to 2.43 and 2 at 2.77 Å) [2 more O at 3.26 Å]", "Ta": "6 O (2 at 1.92, 2 at 1.99 and 2 at 2.01 Å) [TaO₆ octahedron, angles 87 to 93°]", "B": "4 O at 1.50 Å", "O1": "2 Ta at 1.92 Å (138° apart) and 1 Ca at 2.19 Å", "O2": "1 B at 1.50 Å, 1 Ta at 2.01 Å (B–O–Ta 131°) and 2 Ca at 2.43 and 2.77 Å", "O3": "1 B at 1.50 Å, 1 Ta at 1.99 Å (B–O–Ta 146°) and 1 Ca at 2.29 Å"}, "shortest_distances_of_other_pairs_Å": {"Ca–B": 2.86, "Ca–Ta": 3.25, "Ta–Ta": 3.59}, "lowest_mixture_of_other_formulas": [{"formula": "CaTa2O6", "space_group": "Pnma", "share_of_atoms": 0.562, "formation_energy_eV_per_atom": -3.29, "structure_is_from": "the Materials Project"}, {"formula": "CaB2O4", "space_group": "Pccn", "share_of_atoms": 0.438, "formation_energy_eV_per_atom": -2.935, "structure_is_from": "the Materials Project"}], "energy_above_that_mixture_meV_per_atom": 89}, "notes_on_the_results": {"notes": ["Through its 7 O, Ca shares edges with 2 Ca, 4 Ta and 1 B, and corners with 4 B. Through its 6 O, Ta shares edges with 4 Ca, and corners with 2 Ta (Ta–O–Ta 138°) and 4 B. Through its 4 O, B shares an edge with 1 Ca, and corners with 4 Ca and 4 Ta.", "The formation energy is relative to fcc Ca, bcc Ta, α-rhombohedral B and O₂ molecules.", "No moments survive from a start with parallel spins.", "The band gap is indirect, from a point near k = (0.29, 0, −0.09) to Γ. At their nearest, the two edges' k-points lie 0.28 Å⁻¹ apart. The least direct gap lies at Γ. Here k is in the reciprocal axes of the conventional cell."]}, "run_times": {"relaxation_and_ground_state": ["The learned potential PET-MAD, first guess at the structure, which DFT may not use (16 atoms): 17 s on 4 vCPUs (AMD EPYC).", "r²SCAN single point, 2 runs (16 atoms): 7 s (36 k-points) and 13 s (48 k-points, spin-polarised) on 4 vCPUs (AMD EPYC).", "r²SCAN single point (16 atoms, 245 k-points): 4 s on 16 vCPUs (AMD EPYC).", "r²SCAN relaxation (16 atoms, 48 k-points, 5 steps): 8 s on 16 vCPUs (AMD EPYC).", "r²SCAN single point with band energies (16 atoms, 48 k-points, bands at 115 k-points): 7 s on 16 vCPUs (AMD EPYC).", "r²SCAN single point with band energies (16 atoms, 48 k-points, bands at 15 k-points): 9 s on 4 vCPUs (AMD EPYC).", "r²SCAN+SOC single point with band energies (16 atoms, 36 k-points, bands at 12 k-points): 7 s on 16 vCPUs (AMD EPYC).", "Together these used 10 vCPU-minutes."]}}